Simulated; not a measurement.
{"material": "amorphous SiO₂/largely crystalline HfO₂ with an oxide layer of 75% Pa and 25% Nb", "family": "dipole layers between amorphous silica and largely crystalline hafnia", "design": {"dopant": "Nb", "codopant": "Pa", "share": 75}, "added_cations_1e14_per_cm2": {"Nb": 1.81, "Pa": 5.44}, "method": "Learned potentials made this structure. NEP89 quenched the two films, and PET-MAD relaxed them, and then, with every mass set to 25 u, melted the middle of the stack at 5000 K, held it at 3200 K for 4.5 ps, cooled it to 1400 K in 9 ps and then to 100 K, and relaxed it. r²SCAN at 500 eV (PAW, Γ point, dipole correction) then relaxed it for up to 12 steps, towards 0.12 eV/Å. Atoms tagged 0 stayed where the potentials put them, and those tagged 2 moved as one body. The undoped stacks' and crystalline oxides' values were calculated beforehand in the DFT code, with the same PAW files. A threshold shift is the vacuum step of a blank, which is the same stack with a layer of HfO₂, less this stack's.", "check_against_measurements": "This method missed its check: for six elements, differences between mean shifts were 0.32 V off, where 0.25 was allowed and predicting no change gives 0.44. That supports a large change's direction, and not its size. The other quantities are unchecked. No measured shift was compared for Nb. No measured shift was compared for Pa.", "limits": "There is no silicon channel, gate metal or fixed charge, and the layer was put at the interface by hand. The potentials have no explicit long-range electrostatics. PET-MAD's energies favour large dipoles more than r²SCAN's do, so it probably exaggerates differences between layers. The slab's free faces can set its gap. The melt's height is fixed by an assumed volume for each oxide, which the added thickness mostly repeats.", "note": "This is one small glass. Its step scatters from glass to glass by 0.6 to 1.2 V, depending on the layer, so only the mean of many is a prediction. A state's shares are as the DFT code divides it among the atoms, and another division would give other shares.", "zero_of_the_shifts": "The blank only adds HfO₂ to HfO₂, which should shift nothing, yet its vacuum step lies 0.26 ± 0.05 V from that of the stack with no layer, for an unknown cause. So the zero of these shifts is unsure by about that much, and those from the blank were mostly more negative than the measured ones. This layer's mean shift is negative from the blank and positive from the stack with no layer, so the calculation doesn't show which way it moves a threshold.", "threshold_shift_of_all_cells_V": {"mean": -0.155, "standard_error": 0.06, "cells": 128, "mean_from_the_stack_with_no_layer": 0.11}, "r2SCAN": {"vacuum_step_hafnia_less_silica_eV": -1.751, "slab_gap_eV": 3.008, "highest_filled_state_shares": {"O": 0.96, "Si": 0.0, "Hf": 0.04, "Pa": 0.0, "Nb": 0.0}, "lowest_empty_state_shares": {"O": 0.11, "Si": 0.0, "Hf": 0.0, "Pa": 0.89, "Nb": 0.0}, "threshold_shift_V": -0.193, "largest_force_left_eV_per_angstrom": 0.062, "dopants": {"Nb": {"effective_coordination_number": 4.28, "oxygen_bond_angstrom": 1.893, "share_of_its_oxygens_on_Si": 0.1, "share_of_its_oxygens_on_Hf": 0.7}, "Pa": {"effective_coordination_number": 5.77, "oxygen_bond_angstrom": 2.199, "share_of_its_oxygens_on_Si": 0.36, "share_of_its_oxygens_on_Hf": 0.43}}, "Si_O_Si_bridges": 41, "oxygens_on_one_Si": 14, "O_O_bonds": 0}, "structure_from_the_learned_potentials": {"cell_angstrom": [10.5, 10.5, 30.0], "elements": "O O O O O Si Si O Si Si Si Si O O O O O O Si O O O Si O Si Si O Si Si O O O O O O Si O O O O Si O O O O Si Si Si O O O Si Si Si O O O O O O O Si O O O Si O O Si Si O O Hf Hf O Hf Hf O Hf O O O O O Hf O O O O Hf O O Hf Hf Hf Hf Hf O Hf O O Hf Hf O O O O O O O O Hf O O Hf O Hf O O O O O Hf O O Hf O O O O O Hf O O O O Hf O Hf O O O Hf O O O O O O O O Pa O Pa Pa O O O O O Pa O Nb O O O Nb O O Pa O Pa", "tags": "1110001010101101001111000100110001011100111010110101001111011100011100002121211222111211111221211111222121112222222222212111111221222111211212221111111111111111111111111111", "positions_angstrom": [[9.022, 9.984, 10.742], [10.203, 8.218, 9.146], [5.301, 7.245, 16.535], [3.056, 2.138, 5.434], [9.836, 2.84, 7.727], [6.588, 8.017, 8.684], [1.038, 6.201, 12.377], [6.633, 6.939, 7.479], [4.633, 8.111, 15.312], [5.746, 5.693, 6.991], [4.139, 6.969, 9.898], [9.728, 3.36, 6.172], [9.061, 0.157, 13.406], [2.722, 2.865, 10.926], [7.892, 8.933, 8.529], [2.128, 0.14, 10.928], [4.562, 0.267, 6.601], [6.863, 2.815, 7.667], [8.599, 5.593, 12.025], [9.324, 7.576, 17.529], [9.406, 4.402, 17.416], [5.809, 7.18, 9.896], [1.737, 2.535, 6.268], [1.404, 1.349, 7.344], [3.181, 6.99, 6.847], [10.368, 6.688, 9.738], [0.522, 5.616, 8.676], [4.098, 9.515, 7.468], [1.299, 1.995, 14.128], [9.233, 10.397, 16.766], [2.936, 9.624, 8.62], [5.341, 8.984, 8.357], [10.031, 4.957, 6.298], [0.927, 1.786, 12.537], [1.696, 6.51, 6.446], [1.556, 1.662, 11.066], [5.412, 7.894, 13.919], [0.352, 1.166, 15.16], [3.284, 7.019, 8.482], [5.412, 4.876, 8.353], [3.312, 9.767, 10.226], [0.51, 1.812, 9.839], [10.061, 5.639, 12.761], [1.871, 3.975, 7.036], [7.48, 6.522, 12.788], [6.883, 3.196, 6.072], [1.536, 7.676, 14.9], [3.274, 4.352, 11.528], [3.531, 8.483, 6.345], [3.745, 5.524, 10.522], [0.426, 2.668, 5.312], [7.02, 7.854, 13.631], [5.512, 3.273, 8.467], [0.095, 1.511, 8.299], [7.904, 4.151, 12.328], [1.43, 7.44, 13.308], [3.536, 8.238, 10.743], [0.987, 6.788, 10.882], [6.562, 4.777, 5.942], [7.298, 9.034, 12.556], [7.179, 1.068, 11.803], [9.218, 9.541, 9.192], [9.449, 0.382, 8.202], [4.343, 6.039, 6.267], [8.344, 2.953, 5.464], [8.17, 10.317, 12.108], [5.594, 2.791, 9.977], [8.978, 6.117, 10.474], [0.892, 5.282, 7.138], [4.426, 1.811, 6.225], [4.299, 2.592, 7.648], [5.72, 2.302, 5.377], [7.404, 1.754, 24.258], [0.274, 0.791, 20.485], [2.151, 0.61, 24.678], [0.385, 5.891, 20.686], [3.904, 1.76, 24.258], [7.694, 7.786, 15.104], [0.783, 10.431, 16.764], [2.148, 5.864, 24.686], [0.401, 3.014, 22.679], [9.151, 8.303, 24.627], [7.62, 2.203, 18.906], [4.331, 5.144, 18.609], [3.814, 1.08, 20.66], [5.656, 0.61, 24.681], [9.176, 1.964, 20.819], [2.892, 1.598, 14.314], [1.184, 7.364, 19.631], [7.443, 0.884, 20.609], [9.136, 9.924, 20.992], [0.399, 5.539, 22.871], [3.899, 7.014, 24.255], [0.101, 4.644, 15.833], [9.152, 9.671, 23.149], [5.572, 8.779, 19.565], [7.392, 6.1, 20.608], [5.711, 9.977, 21.125], [9.203, 3.512, 19.255], [0.589, 4.354, 19.469], [9.149, 5.862, 24.688], [0.4, 1.756, 24.258], [5.653, 9.675, 23.152], [5.684, 7.199, 20.897], [5.651, 5.866, 24.685], [6.429, 4.706, 16.582], [9.085, 4.736, 21.04], [2.075, 9.944, 20.983], [7.404, 0.288, 22.86], [5.651, 3.052, 24.632], [9.152, 3.048, 24.641], [2.15, 9.677, 23.149], [2.148, 8.305, 24.621], [0.4, 8.265, 22.668], [7.402, 7.011, 24.258], [0.4, 0.292, 22.863], [9.151, 4.421, 23.166], [7.411, 3.011, 22.679], [5.647, 8.306, 24.627], [4.309, 9.635, 15.645], [3.902, 8.266, 22.669], [1.025, 9.118, 15.281], [1.865, 2.894, 18.48], [2.285, 5.277, 21.128], [3.793, 7.626, 19.39], [8.977, 8.747, 19.151], [3.983, 10.162, 19.244], [7.406, 8.26, 22.671], [3.9, 5.538, 22.872], [0.068, 1.942, 18.656], [3.905, 0.292, 22.865], [5.651, 4.426, 23.163], [2.153, 3.051, 24.633], [5.671, 4.678, 20.98], [6.787, 0.272, 15.247], [5.56, 1.306, 17.568], [0.399, 7.013, 24.255], [7.32, 9.954, 19.147], [4.107, 5.894, 20.519], [9.15, 0.605, 24.679], [9.147, 7.181, 20.425], [7.403, 5.538, 22.871], [2.148, 4.424, 23.162], [3.903, 3.014, 22.676], [7.476, 4.864, 19.034], [7.098, 7.475, 18.858], [0.296, 9.862, 18.955], [5.689, 1.915, 20.589], [2.192, 9.049, 17.512], [5.715, 2.338, 14.05], [4.796, 5.087, 14.614], [5.232, 1.84, 11.809], [4.312, 3.247, 16.609], [3.973, 5.312, 16.38], [6.931, 4.043, 14.35], [3.144, 7.382, 15.246], [8.301, 2.58, 15.177], [2.289, 1.313, 17.192], [2.119, 4.994, 12.454], [1.939, 1.914, 20.52], [7.788, 6.403, 16.876], [0.796, 6.447, 15.628], [8.511, 0.692, 15.189], [4.613, 0.148, 10.678], [4.592, 3.832, 12.293], [0.969, 3.53, 14.488], [2.27, 8.838, 19.286], [3.764, 2.633, 19.225], [1.838, 4.309, 17.021], [5.755, 3.196, 18.654], [8.593, 5.235, 15.105], [4.399, 1.208, 15.885]]}, "structure_after_r2SCAN": {"cell_angstrom": [10.5, 10.5, 30.0], "elements": "O O O O O Si Si O Si Si Si Si O O O O O O Si O O O Si O Si Si O Si Si O O O O O O Si O O O O Si O O O O Si Si Si O O O Si Si Si O O O O O O O Si O O O Si O O Si Si O O Hf Hf O Hf Hf O Hf O O O O O Hf O O O O Hf O O Hf Hf Hf Hf Hf O Hf O O Hf Hf O O O O O O O O Hf O O Hf O Hf O O O O O Hf O O Hf O O O O O Hf O O O O Hf O Hf O O O Hf O O O O O O O O Pa O Pa Pa O O O O O Pa O Nb O O O Nb O O Pa O Pa", "tags": "1110001010101101001111000100110001011100111010110101001111011100011100002121211222111211111221211111222121112222222222212111111221222111211212221111111111111111111111111111", "positions_angstrom": [[9.203, 10.025, 10.668], [10.238, 8.234, 9.002], [5.718, 7.394, 16.513], [3.056, 2.138, 5.434], [9.836, 2.84, 7.727], [6.588, 8.017, 8.684], [1.278, 6.344, 12.215], [6.633, 6.939, 7.479], [5.076, 8.242, 15.271], [5.746, 5.693, 6.991], [4.178, 6.976, 9.876], [9.728, 3.36, 6.172], [9.362, 0.308, 13.281], [2.815, 2.834, 10.712], [7.892, 8.933, 8.529], [2.093, 0.108, 10.869], [4.562, 0.267, 6.601], [6.863, 2.815, 7.667], [8.887, 5.625, 12.0], [10.046, 7.542, 17.366], [10.102, 4.522, 17.301], [5.846, 7.187, 9.904], [1.737, 2.535, 6.268], [1.404, 1.349, 7.344], [3.181, 6.99, 6.847], [10.454, 6.764, 9.672], [0.522, 5.616, 8.676], [4.098, 9.515, 7.468], [1.801, 1.974, 13.977], [9.839, 10.313, 16.682], [2.936, 9.624, 8.62], [5.341, 8.984, 8.357], [10.031, 4.957, 6.298], [1.166, 1.88, 12.479], [1.696, 6.51, 6.446], [1.641, 1.669, 10.962], [5.885, 8.068, 13.892], [0.845, 1.192, 15.041], [3.284, 7.019, 8.482], [5.412, 4.876, 8.353], [3.313, 9.76, 10.216], [0.507, 1.844, 9.83], [10.294, 5.973, 12.748], [1.871, 3.975, 7.036], [7.66, 6.333, 12.848], [6.883, 3.196, 6.072], [2.068, 7.724, 14.689], [3.324, 4.292, 11.388], [3.531, 8.483, 6.345], [3.868, 5.507, 10.482], [0.426, 2.668, 5.312], [7.455, 7.759, 13.644], [5.512, 3.273, 8.467], [0.095, 1.511, 8.299], [8.422, 4.098, 12.315], [1.982, 7.477, 13.098], [3.598, 8.244, 10.734], [1.127, 6.968, 10.748], [6.562, 4.777, 5.942], [7.95, 8.808, 12.542], [7.173, 0.782, 11.82], [9.25, 9.536, 9.131], [9.449, 0.382, 8.202], [4.343, 6.039, 6.267], [8.344, 2.953, 5.464], [8.425, 10.273, 12.074], [5.639, 2.785, 9.989], [9.113, 6.183, 10.465], [0.892, 5.282, 7.138], [4.426, 1.811, 6.225], [4.299, 2.592, 7.648], [5.72, 2.302, 5.377], [8.142, 1.773, 24.033], [1.002, 0.831, 20.303], [2.889, 0.63, 24.452], [1.118, 5.948, 20.475], [4.641, 1.78, 24.032], [8.183, 7.639, 15.079], [1.392, 10.464, 16.59], [2.886, 5.883, 24.46], [1.139, 3.033, 22.454], [9.889, 8.323, 24.402], [8.328, 2.285, 18.77], [4.993, 5.189, 18.478], [4.549, 1.091, 20.424], [6.394, 0.63, 24.456], [9.92, 2.004, 20.645], [3.389, 1.492, 13.984], [1.911, 7.393, 19.39], [8.165, 0.936, 20.406], [9.846, 9.964, 20.762], [1.137, 5.559, 22.646], [4.637, 7.033, 24.03], [0.775, 4.688, 15.696], [9.89, 9.691, 22.923], [6.282, 8.821, 19.336], [8.143, 6.192, 20.445], [6.399, 10.03, 20.895], [9.928, 3.548, 19.104], [1.326, 4.374, 19.303], [9.887, 5.881, 24.463], [1.138, 1.776, 24.033], [6.39, 9.694, 22.927], [6.433, 7.271, 20.698], [6.389, 5.886, 24.459], [7.0, 4.741, 16.548], [9.819, 4.793, 20.839], [2.82, 9.977, 20.764], [8.142, 0.308, 22.635], [6.388, 3.072, 24.407], [9.89, 3.068, 24.415], [2.888, 9.697, 22.924], [2.886, 8.324, 24.396], [1.138, 8.285, 22.443], [8.14, 7.03, 24.032], [1.138, 0.312, 22.637], [9.889, 4.44, 22.94], [8.148, 3.031, 22.454], [6.385, 8.326, 24.402], [4.716, 9.77, 15.541], [4.64, 8.285, 22.444], [1.573, 9.17, 15.08], [2.582, 2.954, 18.295], [3.007, 5.347, 20.928], [4.496, 7.686, 19.252], [9.674, 8.829, 18.885], [4.703, 10.205, 18.969], [8.144, 8.28, 22.446], [4.638, 5.558, 22.647], [0.784, 2.001, 18.445], [4.642, 0.311, 22.64], [6.389, 4.446, 22.938], [2.891, 3.071, 24.407], [6.393, 4.724, 20.756], [7.298, 0.116, 15.207], [6.286, 1.58, 17.255], [1.137, 7.032, 24.029], [8.008, 10.03, 18.933], [4.829, 5.982, 20.371], [9.888, 0.625, 24.453], [9.885, 7.241, 20.194], [8.141, 5.557, 22.646], [2.886, 4.444, 22.936], [4.641, 3.033, 22.45], [8.203, 4.94, 18.869], [7.826, 7.541, 18.659], [1.015, 9.921, 18.762], [6.404, 1.967, 20.37], [2.837, 9.092, 17.29], [6.128, 2.337, 13.924], [5.541, 5.19, 14.532], [5.328, 1.808, 11.821], [4.8, 3.357, 16.388], [4.587, 5.41, 16.292], [7.47, 4.034, 14.305], [3.651, 7.41, 15.099], [8.667, 2.498, 15.238], [2.928, 1.396, 16.926], [2.094, 4.947, 12.193], [2.664, 1.947, 20.29], [8.518, 6.33, 16.829], [1.286, 6.507, 15.385], [8.982, 0.641, 15.149], [4.572, 0.193, 10.693], [4.542, 3.73, 12.286], [1.651, 3.516, 14.43], [2.972, 8.881, 19.059], [4.485, 2.619, 18.987], [2.489, 4.478, 16.888], [6.463, 3.306, 18.516], [9.17, 5.121, 15.035], [4.951, 1.331, 15.701]]}, "run_times": ["melt and quench of 2 cells with the learned potential PET-MAD, 64 runs (172 atoms): 2,257 to 5,533 s each on 4 vCPUs (AMD EPYC, Intel Xeon).", "r²SCAN relaxation, 128 runs (172 atoms): 308 to 2,374 s each on 16 vCPUs (AMD EPYC, Intel Xeon).", "HSE06 single point, 4 runs (172 atoms): 555 to 691 s each on 16 vCPUs (AMD EPYC)."]}